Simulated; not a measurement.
{"formula": "Ti2FeAu", "space_group": "P4/mmm", "property": "magnetic ordering temperature, exchange couplings and magnons", "method": {"name": "r²SCAN linear response, with a classical Monte Carlo", "program": "The DFT code and UppASD 6.0.2"}, "notes": ["The spins are turned slightly, with all the electrons free to relax, and the energy is mapped on E = −Σ J e·e over pairs of unit vectors, so a positive J favours parallel spins.", "The Curie–Weiss temperature is much rougher than an ordering temperature, and can have the wrong sign where couplings compete.", "A coupling's neighbours are the number of such pairs that an atom of its first site has, on average.", "The values leave out spin–orbit coupling.", "The remaining notes are on the crystal's structure and ground state.", "r²SCAN puts the magnetic metals Cr, Fe and Co too low in energy beside many of their compounds, so one that has been made can seem unstable, most of all where that element is among its competing phases.", "r²SCAN can give a metal moments that are too large, or that the real one lacks, and can choose the wrong order."], "caution": "Some of these results are doubtful; see the notes after them.", "structure": {"cell": {"a": 3.074, "c": 6.486}, "sites": [["Ti", "2g", 0, 0, 0.2202], ["Fe", "1c", 0.5, 0.5, 0], ["Au", "1d", 0.5, 0.5, 0.5]], "relaxed_in": "r²SCAN", "starting_structure": "a calculated one from the Alexandria database"}, "values": {"neel_temperature_K": 864, "mean_field_temperature_K": 1170, "curie_weiss_temperature_K": 962, "model_keeps_the_order": true, "magnon_bandwidth_meV": 457, "fastest_magnon_speed_km_per_s": 39, "slowest_magnon_speed_km_per_s": 32, "mean_spins_by_hirshfeld_partitioning_μB": {"Fe": 1.88}, "chief_couplings": [{"pair": "Fe–Fe", "distance_Å": 3.07, "neighbours": 4, "spins": "parallel", "J_meV": 49.8}, {"pair": "Fe–Fe", "distance_Å": 4.35, "neighbours": 4, "spins": "parallel", "J_meV": 12.4}, {"pair": "Fe–Fe", "distance_Å": 6.15, "neighbours": 4, "spins": "parallel", "J_meV": 7.2}, {"pair": "Fe–Fe", "distance_Å": 6.49, "neighbours": 2, "spins": "opposed", "J_meV": -3.9}, {"pair": "Fe–Fe", "distance_Å": 7.18, "neighbours": 8, "spins": "opposed", "J_meV": -0.9}]}, "ground_state": {"method": "r²SCAN", "program": "dft", "energy_above_hull_meV_per_atom": 33, "magnetic_order": "antiferromagnetic"}, "notes_on_the_results": {"notes": ["In this calculation it is a metal. The moment on Ti (0.74 μB) counts as induced, and not as a spin. Induced moments are by Hirshfeld's partitioning. The spins of Fe are given the atoms' own moments, by Hirshfeld's partitioning, since the DFT code's figure for the moment that turns with each is much smaller, or of the other sign. The magnons depend on that choice, and are rough.", "All of one atom's couplings add up to: Fe +303 meV. In such a sum each counts as positive where it favours this order. The model fades them out between 12 and 24 Å, and each sum is of the faded ones, though the chief couplings are given whole. In the model, parallel spins lie 27 meV per spin above this order, with the structure held.", "In the model this order is stable against every small turn, so no spiral, canting or other order lies lower.", "The magnons are from linear spin-wave theory without anisotropy. The higher magnons would be broadened by the electrons' spin flips.", "The response is on a k-mesh of 784 points, with a smearing of 0.1 eV.", "A metal's distant couplings converge slowly. In our test on 142 metals of up to 16 atoms, by the force theorem, a k-mesh 1.5 times as fine, with the couplings faded out by 36 Å, changed the mean-field temperature by a median 1%. It changed those stiffnesses and magnon speeds that we would give as values by a median 3%, and one in ten by over 14%, and it reversed the order's stability against small turns in 9 of the metals.", "The remaining notes are on the crystal's structure and ground state.", "Against the structure on which the magnetic orders were first compared, the lowest one's relaxation strains the crystal by up to 2.0%."]}, "run_times": {"this_property": ["r²SCAN single point (8 atoms, 144 k-points, spin-polarised, light settings): 7 s on 4 vCPUs (AMD EPYC).", "r²SCAN single point with exchange couplings (8 atoms, 784 k-points, spin-polarised): 7.7 min on 4 vCPUs (Intel Xeon).", "UppASD, classical Heisenberg Monte Carlo temperature scan with the model's ground state and spin waves (2 spins and 950 couplings per cell, supercells of some thousands of spins): 7.4 min on 2 vCPUs (AMD EPYC).", "Together these used 46 vCPU-minutes."]}}